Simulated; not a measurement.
{"formula": "PdCuZn2", "space_group": "P4/mmm", "property": "plasma frequency and Fermi velocity", "method": {"name": "r²SCAN", "program": "The DFT code and BoltzTraP2 26.3.1", "known_error": "In our tests on 28 metals, its plasma frequencies missed the measured ones by 13% in the median and were mostly too high, most of all in the magnets Fe and FeSn, at 1.7 and 2.6 times the measured."}, "notes": ["BoltzTraP2 interpolated the bands from 847 irreducible k-points. The sums over the Fermi surface are at 300 K, without spin–orbit coupling. The plasma frequency is Drude's, unscreened. All electrons are taken to have one mean free path λ, which isn't calculated. Correlations that make electrons heavier are left out."], "caution": "The crystal's structure or ground state is in some doubt; see the notes after the results.", "values": {"plasma_frequency_eV": 8.0, "rms_fermi_velocity_1e5_m_per_s": 9.85, "resistivity_times_mean_free_path_1e-16_ohm_m2": 7.85, "lowest_plasma_frequency_eV": 7.77, "highest_plasma_frequency_eV": 8.44, "resistivity_times_mean_free_path_along_best_axis_1e-16_ohm_m2": 7.84, "resistivity_times_mean_free_path_along_worst_axis_1e-16_ohm_m2": 7.87}, "structure": {"cell": {"a": 3.867, "c": 3.553}, "sites": [["Pd", "1a", 0, 0, 0], ["Cu", "1c", 0.5, 0.5, 0], ["Zn", "2e", 0, 0.5, 0.5]], "relaxed_in": "r²SCAN", "starting_structure": "a calculated one from the Alexandria database"}, "ground_state": {"method": "r²SCAN", "program": "dft", "energy_above_hull_meV_per_atom": 15, "magnetic_order": "none"}, "notes_on_the_results": {"notes": ["The plasma frequency is 7.77 eV in the ab plane and 8.44 along c, with a root mean square of 8.00. On their own k-mesh, these sums have 0.34 states per eV and atom at the Fermi level.", "The resistivity times λ is 7.84 × 10⁻¹⁶ Ω m² in the ab plane and 7.87 along c, with a harmonic mean of 7.85.", "The remaining notes are on the crystal's structure and ground state.", "Learned potentials relaxed some other structures of this formula and put them higher, and DFT didn't calculate them, so one may still be lower."]}, "run_times": {"this_property": ["r²SCAN single point with band energies, 5 runs (4 atoms, 784 k-points): from 7 s (bands at 140 k-points) to 16 s (bands at 320 k-points) on 4 vCPUs (AMD EPYC), summing to 60 s.", "BoltzTraP2, band interpolation and Boltzmann transport, 3 runs (4 atoms, 3 bands): from 8 s (140 irreducible k-points) to 9 s (847 irreducible k-points) on 4 vCPUs (AMD EPYC), summing to 25 s.", "Together these used 5.7 vCPU-minutes."]}}